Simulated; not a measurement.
{"formula": "LaCrO4", "space_group": "P2_1/c", "property": "vacancy", "of": {"defect": "La vacancy", "charge": 0}, "method": {"name": "r²SCAN+U (U = 1 eV on Cr) supercell, relaxed in a fixed cell", "program": "dft", "known_error": ""}, "notes": ["It is in a ferromagnetic supercell of 96 atoms that repeats every 11.0 Å.", "In the compound the chemical potential of La is at most its element's, and wherever it is lower, the vacancy costs less by as much.", "Only the neutral defect was calculated, though in a crystal with a gap a charged one may cost less.", "The remaining notes are on the crystal's structure and ground state.", "r²SCAN+U can choose the wrong magnetic order, or give one to a crystal that really has none."], "caution": "The crystal's structure or ground state is in some doubt; see the notes after the results.", "structure": {"cell": {"a": 6.687, "b": 7.224, "c": 8.348, "beta": 125.25}, "sites": [["La", "4e", 0.1793, 0.1566, 0.2819], ["Cr", "4e", 0.3101, 0.6659, 0.1962], ["O", "4e", 0.1005, 0.661, 0.6081], ["O", "4e", 0.181, 0.0004, 0.7543], ["O", "4e", 0.342, 0.6146, 0.0143], ["O", "4e", 0.3949, 0.2104, 0.1212]], "relaxed_in": "r²SCAN+U (U = 1 eV on Cr)", "starting_structure": "a calculated one from the Materials Project"}, "values": {"formation_energy_with_its_atom_put_in_its_element_eV": 9.76, "element_as": "double hcp La (space group P6_3/mmc)", "change_of_net_moment_muB": -3.0}, "ground_state": {"method": "r²SCAN+U", "program": "dft", "energy_above_hull_meV_per_atom": 0, "magnetic_order": "ferromagnetic", "kind_of_order_is_decided_in_this_method": false}, "notes_on_the_results": {"notes": ["Relaxing moves the nearest atoms: 9 O by 0.04 to 0.22 Å outwards.", "The crystal's gap in r²SCAN+U is 0.56 eV, and the vacancy leaves no level deep in it, and no free electrons or holes. Its filled levels lie up to about 0.1 eV above the valence band.", "If La's charge in the crystal is +3, as was assumed, its vacancy leaves three holes. A U can hold them on single atoms, so relaxations were started with them on chosen atoms, and with none chosen. In the lowest, they go mainly to 1 Cr at 3.3 Å, 1 Cr at 3.4 Å and 1 Cr at 3.6 Å from the empty site. The moment within those atoms' spheres is 0.0 μB, against 0.8 in the crystal. Of the three starts, two ended in that state. The start on 1 Cr at 3.3 Å, 1 Cr at 3.4 Å and 1 Cr at 5.5 Å ended with them on 1 Cr at 3.3 Å, 1 Cr at 3.4 Å and 1 Cr at 5.5 Å, 0.20 eV higher. No start put a lone hole on a single anion. Other placements may be lower.", "A learned potential (PET-OMat) gave DFT its first guess. It also pushed the atoms around this vacancy to look for other minima, and the lowest that it reached in that way led DFT to the same energy as another starting structure. Four further starting structures for DFT had a new bond between two of the vacancy's anions, or one anion moved into the empty site. Those gave no clearly lower form. Also relaxed: the same site from a starting structure with bonded anions, 2.77 eV higher (its largest move is O's 1.17 Å and its shortest new contact is O–O at 1.45 Å); the same site from a starting structure with bonded anions, 3.16 eV higher (its largest move is O's 1.37 Å, its shortest new contact is O–O at 1.46 Å and its highest filled level lies about 0.1 eV above the valence band).", "The remaining notes are on the crystal's structure and ground state.", "The magnetic order is undecided, since the lowest states are too close to rank with confidence.", "In our tests on oxides of tetravalent or pentavalent Cr, so narrow a gap in r²SCAN with a U was typically a quarter of HSE06's. So it may be several times too narrow, though the only one that we could set against measurement was too wide."]}, "run_times": {"this_property": ["The learned potential PET-OMat, relaxations of a supercell with a vacancy (95 atoms, 1 defect position): 5.5 min on 16 vCPUs (AMD EPYC).", "r²SCAN+U relaxation in a fixed cell, 19 runs (2×2×2 k-mesh, spin-polarised): from 6.0 min (96 atoms, 7 steps) to 43 min (95 atoms, 36 steps) on 16 vCPUs (Intel Xeon), summing to 5.9 h.", "r²SCAN+U single point (24 atoms, 32 k-points, spin-polarised): 40 s on 4 vCPUs (Intel Xeon).", "r²SCAN+U single point, 2 runs (spin-polarised): 56 s (24 atoms, 128 k-points) and 7.4 min (95 atoms, 32 k-points) on 16 vCPUs (Intel Xeon).", "Together these used 97 vCPU-hours.", "Its runs, timed or not, include those on the perfect crystal, but not any shared ones behind its element's energy."]}}